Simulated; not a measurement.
{"formula": "BaSnO3", "space_group": "Pm-3m", "property": "Seebeck coefficient against doping and temperature", "of": {"carriers": "electrons"}, "method": {"name": "Boltzmann equation at a constant relaxation time, on HSE06's bands with spin–orbit coupling, as our own script fitted them to its levels and r²SCAN's", "program": "The DFT code and BoltzTraP2 26.3.1", "known_error": "In our only tests with gaps over 1 eV in r²SCAN, on three oxides and TiCoSb, whose gaps reach 2.2 eV, it fell short of all 14 measured coefficients, typically by a third."}, "notes": ["BoltzTraP2 interpolated the bands from 131 k-points that symmetry leaves distinct, and misses further points near the edges by about 1 meV.", "Each mass is that of one parabolic band with as many electrons and the same conductivity or Seebeck coefficient.", "While one sign of carrier conducts, the coefficient depends on how the relaxation time changes with energy, and not on its length. The second set of values has scattering in proportion to the density of states, which in doped crystals missed measurements by more, nearly always falling short, and sometimes had the wrong sign.", "The highest power factor is sought among the dopings of 10¹⁷ to 10²¹ per cm³ that give the coefficient the carriers' own sign, and leave the Fermi level within 0.5 eV of the gap.", "Doping only moves the Fermi level in the static crystal's bands, which is crude at 10²¹ per cm³. Phonon drag and polarons are left out, and whether the crystal can be so doped or so heated isn't calculated.", "The remaining notes are on the crystal's structure and ground state.", "The gap of an oxide of Zn, Cd, In or tetravalent Sn in r²SCAN is often half the real one."], "caution": "Some of these results are doubtful; see the notes after them.", "values": {"net_doping_per_cm3": [1e+18, 1e+19, 1e+20, 1e+21], "seebeck_coefficient_microvolt_per_K": {"300 K": [-291, -118, -30, null], "600 K": [-380, -192, -60, null], "900 K": [-433, -241, -87, null]}, "seebeck_coefficient_with_scattering_by_density_of_states_microvolt_per_K": {"300 K": [-243, -85, -16, null], "600 K": [-331, -148, -34, null], "900 K": [-383, -193, -52, null]}, "conductivity_over_relaxation_time_1e18_per_ohm_m_s": {"300 K": [0.14, 1.3, 12, null], "600 K": [0.13, 1.3, 12, null], "900 K": [0.13, 1.3, 12, null]}, "fermi_level_above_the_conduction_band_bottom_eV": {"300 K": [-0.02, 0.08, 0.36, null], "600 K": [-0.1, 0.05, 0.35, null], "900 K": [-0.19, 0.0, 0.34, null]}, "conductivity_mass_in_electron_masses": {"300 K": [0.21, 0.21, 0.24, null], "600 K": [0.21, 0.22, 0.24, null], "900 K": [0.22, 0.22, 0.24, null]}, "seebeck_mass_in_electron_masses": {"300 K": [0.2, 0.21, 0.22, null], "600 K": [0.21, 0.21, 0.22, null], "900 K": [0.21, 0.21, 0.22, null]}, "highest_power_factor_over_relaxation_time_1e10_W_per_m_K2_s": {"300 K": 1.9, "600 K": 5.2, "900 K": 9.4}, "doping_at_that_power_factor_per_cm3": {"300 K": 8e+18, "600 K": 2e+19, "900 K": 4e+19}, "seebeck_coefficient_at_that_power_factor_microvolt_per_K": {"300 K": -135, "600 K": -130, "900 K": -132}, "gap_of_these_bands_eV": 2.51}, "structure": {"cell": {"a": 4.131}, "sites": [["Ba", "1a", 0, 0, 0], ["Sn", "1b", 0.5, 0.5, 0.5], ["O", "3c", 0, 0.5, 0.5]], "relaxed_in": "r²SCAN", "starting_structure": "a calculated one from the Open Quantum Materials Database"}, "ground_state": {"method": "r²SCAN", "program": "dft", "energy_above_hull_meV_per_atom": 0, "magnetic_order": "none"}, "notes_on_the_results": {"notes": ["The bands are r²SCAN's, corrected by a fit to HSE06's own levels at 58 k-points. Near the edges the fit misses a point that is left out of it by about 4 meV, on average.", "The bands have a gap of 2.51 eV, against a gap of 1.57 eV in r²SCAN with spin–orbit coupling.", "Within 0.3 eV of their bottom, the conduction bands have minima at Γ (one valley).", "A null Seebeck coefficient at one doping is where the Fermi level would lie over 0.5 eV beyond the gap, which wasn't calculated.", "The remaining notes are on the crystal's structure and ground state.", "The crystal's relaxation began in space group I4/mcm with 10 atoms in the primitive cell, and ended within 0.03 Å of the higher symmetry of space group Pm-3m."]}, "run_times": {"this_property": ["r²SCAN+SOC single point with band energies, 4 runs (5 atoms, 128 k-points): from 8 s (bands at 8 k-points) to 11 s (bands at 15 k-points) on 4 vCPUs (AMD EPYC), summing to 38 s.", "r²SCAN+SOC single point with band energies (5 atoms, 128 k-points, bands at 113 k-points): 11 s on 16 vCPUs (AMD EPYC).", "Gaussian-process model of a hybrid's correction to the bands, 3 runs: 1 to 2 s each on 4 vCPUs (AMD EPYC), summing to 5 s.", "HSE06+SOC single point with band energies, 2 runs (5 atoms, 5×5×5 k-mesh, light settings): 25 s (bands at 20 k-points) and 27 s (bands at 28 k-points) on 16 vCPUs (AMD EPYC).", "BoltzTraP2, band interpolation and Boltzmann transport (5 atoms, 7 bands, 131 irreducible k-points): 7 s on 4 vCPUs (AMD EPYC).", "BoltzTraP2, band interpolation and search for valleys (5 atoms, 7 bands, 131 irreducible k-points): 5 s on 4 vCPUs (AMD EPYC).", "Together these used 20 vCPU-minutes."]}}